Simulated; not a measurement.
{"formula": "HfNiAs", "space_group": "P-6m2", "property": "electric field gradients and quadrupole couplings", "method": {"name": "r²SCAN", "program": "our DFT code", "known_error": "In our tests on 74 crystals, 83 quadrupole couplings of various elements lay typically 10% from the measured ones, and within 25% four times in five, though small ones can be far off."}, "notes": ["The gradients are for atoms at rest. Vzz is the tensor's principal value of largest size. A coupling is the size of eQVzz/h, for the isotope's tabulated quadrupole moment Q (Stone, IAEA, INDC(NDS)-0833, 2021).", "Spin–orbit coupling is left out, which can move the gradients at and beside Hf. In our tests it moved some heavy elements' by next to nothing, and Bi's in Bi₂Se₃ by over half.", "The gradient at Ni is less sure than the known error says. In our repeats of gradients over 0.3 × 10²¹ V/m² that passed our other checks, our DFT code's and VASP's sizes differed by over a quarter at 17 of 48 sites of Ni and 12 of 44 of Ir, against 4% of all others."], "caution": "Some of these results are doubtful; see the notes after them.", "values": {"sites": {"Hf": {"Vzz_1e21_V_per_m2": 1.33, "asymmetry": 0.0, "isotope": "177Hf", "quadrupole_coupling_size_MHz": 108, "highest_NQR_line_MHz": 23.2}, "Ni": {"Vzz_1e21_V_per_m2": -2.28, "asymmetry": 0.0, "isotope": "61Ni", "quadrupole_coupling_size_MHz": 8.95, "highest_NQR_line_MHz": 4.47}, "As": {"Vzz_1e21_V_per_m2": -0.94, "asymmetry": 0.0, "Vzz_axis": "along c", "isotope": "75As", "quadrupole_coupling_size_MHz": 7.09, "highest_NQR_line_MHz": 3.55}}}, "structure": {"cell": {"a": 3.878, "c": 3.586}, "sites": [["Hf", "1a", 0, 0, 0], ["Ni", "1d", "1/3", "2/3", 0.5], ["As", "1f", "2/3", "1/3", 0.5]], "relaxed_in": "r²SCAN", "starting_structure": "a calculated one from the Alexandria database"}, "ground_state": {"method": "r²SCAN", "program": "our DFT code", "energy_above_hull_meV_per_atom": 27, "magnetic_order": "none"}, "notes_on_the_results": {"notes": ["By Löwdin's projections, As's p orbital along the axis of Vzz holds 1.35 electrons, and the two across it 1.29 each on average. These counts move charge from anions to cations, so they compare only between sites with like neighbours, and to about 0.03 electron. In our tests an imbalance of under 0.2 electron followed the gradient poorly.", "At Hf and Ni, a coarser mesh of k-points may change the gradient by up to a quarter, or by 0.04 × 10²¹ V/m² where it is small.", "The remaining notes are on the crystal's structure and ground state.", "The crystal lies 27 meV per atom above another structure of this formula, one from Alexandria in space group P6_3/mmc."]}, "run_times": {"this_property": ["Our DFT code, r²SCAN single point with electric field gradients (3 atoms, 26,071 k-points): 27 s on 16 vCPUs (Intel Xeon).", "Our DFT code, r²SCAN single point with electric field gradients (3 atoms, 10,143 k-points): 33 s on 4 vCPUs (Intel Xeon).", "Our DFT code, r²SCAN single point (3 atoms, 5,491 k-points): 46 s on 4 vCPUs (Intel Xeon).", "Together these used 12 vCPU-minutes."]}}